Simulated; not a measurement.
{"material": "R-3m B₁₃C₂(01-12) on P6₃/mcm Hf₅Si₃(10-10)", "family": "joints between two conductors", "design": {"substrate": "Hf5Si3", "film": "B13C2", "fit": 1}, "method": "One abrupt interface between two stoichiometric slabs in vacuum, at 0 K, with the film strained to the substrate. Indices are on the axes of each space group's standard setting. Each crystal was relaxed beforehand in r²SCAN+rVV10 in VASP. The learned potential PET-MAD ranked its faces and endings, and with D3 chose the arrangement, and but for magnetic metals and some other magnets set the film's thinning and inner displacements and each slab's far face, which DFT holds as they are. r²SCAN+rVV10 in our DFT code (PAW, 480 eV, dipole correction) relaxed up to 6 Å on each side of the interface, and the same atoms of each slab alone, for up to three pairs of endings. The values are those of the pair with the highest work of separation less the cost of its two cuts, which is the potential's less what the bare slabs gain in DFT.", "check_against_measurements": {"summary": "The works were compared with published values for 30 pairs. The 6 pairs of solid elements, whose values rest on estimated surface energies, were 0.27 J/m² off (root mean square), but the 24 of a metal on a carbide, nitride or boride, mostly measured as liquid drops and then raised by 28% (the median by which the solid metals' calculated surface energies exceed their liquids' measured surface tensions), were 1.3 J/m² too high on average, and their differences hardly beat predicting none (1.15 against 1.26 J/m²). The work functions of 41 faces, nearly all of elements, were 0.31 eV off, and 0.11 eV too low on average. Works between other compounds, and the distance, are unchecked. About a fifth of the library was added after this comparison: most of its magnets, ordered alloys and semimetals, every crystal of over 24 atoms, and those with Pr, Nd or a noble gas.", "properties": {"work of separation": {"bar": "missed, with an error in a change of 1.18 J/m², against a bar of 0.45 and 1.44 for predicting no change", "least_change_taken_as_resolved": "1.45 J/m²"}, "contact potential": {"bar": "missed, with an error in a change of 0.41 eV, against a bar of 0.30 and 0.82 for predicting no change", "least_change_taken_as_resolved": "0.45 eV"}}}, "warnings": ["Nothing tests how far the two crystals would react in time, or whether this interface could be grown. Other faces, endings or oxygen contents can give very different values."], "substrate": {"formula": "Hf5Si3", "space_group": "P6_3/mcm", "lattice_lengths_A": [7.846, 7.846, 5.456], "face": "(10-10)", "cells_in_the_ending": 1, "outer_planes_before_relaxing": "Hf₂, Hf₂ at 0.5 Å, Si₂ at 0.9 Å, Si₂ at 2.4 Å", "on_the_relaxed_bare_face": "each element's outermost atom lies at a depth of 0.0 Å for Hf and 0.6 Å for Si", "bare_work_function_eV": 3.77}, "film": {"formula": "B13C2", "space_group": "R-3m", "lattice_lengths_A": [5.644, 5.644, 12.078], "face": "(01-12)", "cells_in_the_ending": 1, "outer_planes_before_relaxing": "B₃, C at 0.6 Å, B₂ at 1.0 Å, B₃ at 1.5 Å", "on_the_relaxed_bare_face": "each element's outermost atom lies at a depth of 0.0 Å for B and 0.6 Å for C", "note": "The lattice lengths are the unstrained crystal's, and the bare levels the strained film's.", "bare_work_function_eV": 4.94}, "fit": "3 cells of B₁₃C₂(01-12) on 2 of Hf₅Si₃(10-10), with [2-1-10] along [0001], in 85.6 Å² and 199 atoms; the film is strained by +1.0% and −3.3% in the plane and +0.7% along its normal", "values": {"work_of_separation_J_per_m2": 4.88, "shortest_distance_across_A": 2.21, "contact_potential_eV": 1.17}, "standard_errors": {}, "definitions": {"work_of_separation_J_per_m2": "The energy to part the interface into two relaxed slabs, with the film still strained.", "shortest_distance_across_A": "The shortest distance between an atom of the substrate and one of the film.", "contact_potential_eV": "The film's work function less the substrate's, on the bare faces that join."}, "search": ["the learned potential PET-MAD, with D3's dispersion, relaxed 72 placings of 9 pairs of endings, and has a work of separation of 5.16 J/m² for this one", "Hf₅Si₃ ends, before relaxing and in one cell of its face, in Hf₂, Hf₂ at 0.5 Å, Si₂ at 0.9 Å, Si₂ at 2.4 Å", "B₁₃C₂ ends, before relaxing and in one cell of its face, in B₃, C at 0.6 Å, B₂ at 1.0 Å, B₃ at 1.5 Å"], "other_endings": ["in the same DFT with B₁₃C₂ ending in B₃, B₃ at 1.2 Å, C at 1.6 Å, B₂ at 2.1 Å, which ranks 0.35 J/m² behind: contact potential +1.95 eV and work of separation 4.81 J/m², with a bare work function of 5.72 eV for B₁₃C₂ and B–Si nearest across (its joined cell's furthest atom, of Hf, moved 0.89 Å)", "in the same DFT with B₁₃C₂ ending in C, B₂ at 0.4 Å, B₃ at 0.9 Å, B₂ at 1.4 Å, which ranks 0.71 J/m² behind: contact potential +2.28 eV and work of separation 4.34 J/m², with a bare work function of 6.05 eV for B₁₃C₂ and C–Hf nearest across (its joined cell's furthest atom, of B, moved 0.57 Å)"], "bonding": "shortest distance across 2.21 Å (B–Hf, the film's atom first); contacts within 1.17 times their covalent radii and 0.7 Å of both atoms' shortest: B–Hf 35.0 per nm² at 2.21–2.94 Å, B–Si 1.2 per nm² at 2.28 Å, C–Hf 7.0 per nm² at 2.30–2.68 Å", "structure": {"cell_A": [[5.456, 0.0, 0.0], [0.0, 15.692, 0.0], [0.0, 0.0, 38.4]], "symbols": "Hf Hf Si Si Hf Hf Hf Hf Si Si Si Si Hf Hf Hf Hf Hf Hf Si Si Hf Hf Hf Hf Si Si Si Si Hf Hf Hf Hf Hf Hf Si Si Hf Hf Hf Hf Si Si Si Si Hf Hf Hf Hf Hf Hf Si Si Hf Hf Hf Hf Si Si Si Si Hf Hf Hf Hf B B B C B B B B B B B C B B B B B B C B B B B B B B C B B B B B B C B B B B B B B C B B B B B B C B B B B B B B C B B B B B B C B B B B B B B C B B B B B B C B B B B B B B C B B B B B B C B B B B B B B C B B B B B B C B B B B B B B C B B B B B B C B B B B B B B C B B B", "substrate_atoms": 64, "positions_from_the_learned_potential_A": [[4.09, 5.98, 7.54], [1.37, 1.87, 7.54], [4.1, 0.87, 7.46], [1.36, 6.98, 7.46], [4.09, 2.94, 9.11], [1.36, 4.9, 9.11], [5.46, 0.0, 9.73], [2.73, 0.0, 9.72], [1.37, 2.39, 10.11], [4.09, 5.46, 10.11], [4.09, 1.54, 11.58], [1.37, 6.3, 11.58], [5.46, 3.92, 11.98], [2.73, 3.92, 11.98], [1.36, 0.99, 12.52], [4.09, 6.86, 12.52], [4.09, 1.98, 14.24], [1.36, 5.86, 14.24], [4.09, 4.78, 14.24], [1.36, 3.06, 14.24], [4.12, 6.88, 15.86], [1.38, 0.98, 15.95], [0.07, 3.9, 16.44], [2.8, 4.0, 16.49], [1.24, 6.28, 16.9], [4.11, 1.5, 16.88], [4.31, 5.53, 18.3], [1.54, 2.4, 18.31], [0.07, 7.83, 19.12], [2.78, 7.75, 18.44], [1.54, 4.88, 19.42], [4.4, 3.04, 19.05], [4.09, 13.83, 7.54], [1.37, 9.71, 7.54], [4.1, 8.72, 7.46], [1.36, 14.82, 7.46], [4.09, 10.79, 9.11], [1.36, 12.75, 9.11], [5.46, 7.85, 9.73], [2.73, 7.85, 9.72], [1.37, 10.24, 10.11], [4.09, 13.3, 10.11], [4.09, 9.39, 11.58], [1.37, 14.15, 11.58], [5.46, 11.77, 11.98], [2.73, 11.77, 11.98], [1.36, 8.84, 12.52], [4.09, 14.7, 12.52], [4.09, 9.83, 14.24], [1.36, 13.71, 14.24], [4.09, 12.63, 14.24], [1.36, 10.91, 14.24], [4.05, 14.69, 16.0], [1.33, 8.8, 15.88], [5.36, 11.78, 16.5], [2.64, 11.74, 16.53], [1.32, 14.2, 16.94], [4.16, 9.37, 16.87], [3.8, 13.29, 18.4], [1.21, 10.2, 18.29], [0.05, 0.11, 19.0], [2.76, 0.03, 18.91], [0.91, 12.82, 19.24], [3.85, 10.48, 19.4], [2.85, 11.22, 30.94], [2.03, 12.61, 30.69], [3.66, 12.61, 30.7], [0.12, 10.39, 30.3], [1.41, 11.12, 30.06], [4.28, 11.13, 30.07], [2.85, 13.7, 29.62], [0.12, 14.35, 29.7], [2.85, 15.39, 29.56], [4.28, 12.68, 29.08], [1.42, 12.67, 29.08], [0.12, 13.39, 28.62], [3.73, 11.14, 28.32], [1.97, 11.14, 28.33], [2.85, 12.71, 28.1], [0.12, 14.18, 27.25], [4.68, 10.5, 27.04], [1.02, 10.5, 27.04], [2.85, 13.46, 26.7], [4.17, 14.21, 26.23], [1.53, 14.22, 26.24], [0.12, 11.49, 25.83], [2.87, 12.36, 25.76], [0.13, 13.24, 25.7], [1.54, 10.52, 25.31], [4.17, 10.51, 25.3], [2.86, 11.26, 24.85], [1.04, 14.24, 24.5], [4.71, 14.25, 24.54], [0.15, 10.53, 24.29], [2.95, 12.06, 23.5], [2.03, 13.58, 23.23], [3.81, 13.62, 23.27], [0.25, 11.3, 22.89], [1.58, 12.04, 22.47], [4.42, 12.15, 22.58], [2.95, 14.57, 22.0], [0.09, 10.32, 21.85], [3.05, 11.09, 22.01], [4.41, 13.66, 21.59], [1.59, 13.56, 21.5], [0.27, 14.31, 20.97], [4.01, 12.18, 20.87], [2.28, 12.01, 20.81], [3.02, 13.58, 20.49], [2.85, 0.76, 30.94], [2.03, 2.15, 30.69], [3.66, 2.15, 30.7], [0.12, 15.62, 30.3], [1.41, 0.66, 30.06], [4.28, 0.67, 30.07], [2.85, 3.24, 29.62], [0.12, 3.88, 29.7], [2.85, 4.93, 29.56], [4.28, 2.22, 29.08], [1.42, 2.21, 29.08], [0.12, 2.93, 28.62], [3.73, 0.68, 28.32], [1.97, 0.68, 28.33], [2.85, 2.25, 28.1], [0.12, 3.72, 27.25], [4.68, 0.04, 27.04], [1.02, 0.04, 27.04], [2.85, 3.0, 26.7], [4.17, 3.75, 26.23], [1.53, 3.76, 26.24], [0.12, 1.03, 25.83], [2.87, 1.9, 25.76], [0.13, 2.78, 25.7], [1.54, 0.06, 25.31], [4.17, 0.05, 25.3], [2.85, 0.8, 24.84], [1.0, 3.78, 24.5], [4.67, 3.77, 24.49], [0.12, 0.07, 24.27], [2.82, 1.57, 23.46], [1.9, 3.1, 23.22], [3.7, 3.11, 23.21], [0.07, 0.79, 22.84], [1.38, 1.56, 22.48], [4.22, 1.56, 22.44], [2.73, 4.08, 21.97], [0.27, 15.52, 21.76], [2.82, 0.58, 21.95], [4.16, 3.07, 21.48], [1.33, 3.05, 21.51], [0.04, 3.82, 21.01], [3.64, 1.51, 20.71], [1.84, 1.46, 20.75], [2.68, 3.0, 20.5], [2.85, 5.99, 30.94], [2.03, 7.38, 30.69], [3.66, 7.38, 30.7], [0.12, 5.15, 30.3], [1.41, 5.89, 30.06], [4.28, 5.9, 30.07], [2.85, 8.47, 29.62], [0.12, 9.11, 29.7], [2.85, 10.16, 29.56], [4.28, 7.45, 29.08], [1.42, 7.44, 29.08], [0.12, 8.16, 28.62], [3.73, 5.91, 28.32], [1.97, 5.91, 28.33], [2.85, 7.48, 28.1], [0.12, 8.95, 27.25], [4.68, 5.27, 27.04], [1.02, 5.27, 27.04], [2.85, 8.23, 26.7], [4.17, 8.98, 26.23], [1.53, 8.99, 26.24], [0.12, 6.26, 25.83], [2.87, 7.13, 25.76], [0.13, 8.01, 25.7], [1.54, 5.29, 25.31], [4.17, 5.28, 25.3], [2.84, 6.04, 24.81], [1.02, 9.0, 24.52], [4.69, 8.99, 24.5], [0.11, 5.32, 24.27], [2.8, 6.78, 23.4], [1.93, 8.35, 23.24], [3.73, 8.31, 23.23], [0.09, 6.05, 22.82], [1.37, 6.88, 22.41], [4.22, 6.79, 22.36], [2.86, 9.36, 22.04], [0.03, 4.96, 21.89], [2.76, 5.86, 21.83], [4.24, 8.36, 21.54], [1.36, 8.46, 21.53], [0.02, 9.17, 21.0], [3.63, 6.92, 20.64], [1.9, 6.98, 20.66], [2.8, 8.48, 20.56]], "relaxed_positions_A": [[4.09, 5.98, 7.54], [1.37, 1.87, 7.54], [4.1, 0.87, 7.46], [1.36, 6.98, 7.46], [4.09, 2.94, 9.11], [1.36, 4.9, 9.11], [5.46, 0.0, 9.73], [2.73, 0.0, 9.72], [1.37, 2.39, 10.11], [4.09, 5.46, 10.11], [4.09, 1.54, 11.58], [1.37, 6.3, 11.58], [5.46, 3.92, 11.98], [2.73, 3.92, 11.98], [1.36, 0.99, 12.52], [4.09, 6.86, 12.52], [4.09, 1.98, 14.24], [1.36, 5.86, 14.24], [4.09, 4.78, 14.24], [1.36, 3.06, 14.24], [4.11, 6.9, 15.85], [1.38, 0.97, 15.94], [0.07, 3.9, 16.43], [2.8, 4.01, 16.53], [1.24, 6.29, 16.9], [4.1, 1.5, 16.91], [4.36, 5.55, 18.24], [1.48, 2.41, 18.27], [0.07, 7.84, 19.13], [2.78, 7.73, 18.51], [1.56, 4.87, 19.49], [4.38, 3.07, 19.11], [4.09, 13.83, 7.54], [1.37, 9.71, 7.54], [4.1, 8.72, 7.46], [1.36, 14.82, 7.46], [4.09, 10.79, 9.11], [1.36, 12.75, 9.11], [5.46, 7.85, 9.73], [2.73, 7.85, 9.72], [1.37, 10.24, 10.11], [4.09, 13.3, 10.11], [4.09, 9.39, 11.58], [1.37, 14.15, 11.58], [5.46, 11.77, 11.98], [2.73, 11.77, 11.98], [1.36, 8.84, 12.52], [4.09, 14.7, 12.52], [4.09, 9.83, 14.24], [1.36, 13.71, 14.24], [4.09, 12.63, 14.24], [1.36, 10.91, 14.24], [4.06, 14.68, 16.03], [1.35, 8.79, 15.87], [5.37, 11.8, 16.51], [2.64, 11.7, 16.53], [1.36, 14.18, 16.98], [4.24, 9.37, 16.91], [3.73, 13.28, 18.39], [1.13, 10.17, 18.26], [0.07, 0.15, 19.07], [2.78, 0.05, 18.97], [0.86, 12.82, 19.31], [3.79, 10.49, 19.42], [2.85, 11.23, 31.02], [2.04, 12.61, 30.77], [3.66, 12.62, 30.78], [0.12, 10.39, 30.39], [1.41, 11.13, 30.14], [4.29, 11.13, 30.15], [2.85, 13.7, 29.7], [0.13, 14.35, 29.78], [2.85, 15.39, 29.64], [4.28, 12.68, 29.16], [1.42, 12.68, 29.16], [0.12, 13.39, 28.7], [3.73, 11.15, 28.41], [1.97, 11.15, 28.41], [2.85, 12.72, 28.18], [0.13, 14.19, 27.33], [4.69, 10.5, 27.12], [1.02, 10.51, 27.12], [2.85, 13.46, 26.78], [4.17, 14.22, 26.31], [1.54, 14.23, 26.32], [0.12, 11.49, 25.91], [2.87, 12.36, 25.85], [0.14, 13.24, 25.78], [1.54, 10.52, 25.39], [4.17, 10.51, 25.38], [2.87, 11.27, 24.92], [1.04, 14.24, 24.57], [4.71, 14.25, 24.61], [0.15, 10.54, 24.37], [2.95, 12.04, 23.55], [2.02, 13.59, 23.3], [3.82, 13.62, 23.33], [0.24, 11.28, 22.94], [1.55, 12.04, 22.5], [4.41, 12.12, 22.59], [2.95, 14.58, 22.05], [0.11, 10.3, 21.87], [3.02, 11.1, 22.05], [4.4, 13.65, 21.63], [1.56, 13.59, 21.55], [0.26, 14.31, 20.95], [3.98, 12.18, 20.9], [2.24, 12.01, 20.84], [3.01, 13.6, 20.53], [2.85, 0.77, 31.02], [2.04, 2.15, 30.77], [3.66, 2.15, 30.78], [0.12, 15.62, 30.39], [1.41, 0.67, 30.14], [4.29, 0.67, 30.15], [2.85, 3.24, 29.7], [0.13, 3.89, 29.78], [2.85, 4.93, 29.64], [4.28, 2.22, 29.16], [1.42, 2.22, 29.16], [0.12, 2.93, 28.7], [3.73, 0.68, 28.41], [1.97, 0.69, 28.41], [2.85, 2.26, 28.18], [0.13, 3.73, 27.33], [4.69, 0.04, 27.12], [1.02, 0.05, 27.12], [2.85, 3.0, 26.78], [4.17, 3.75, 26.31], [1.54, 3.77, 26.32], [0.12, 1.03, 25.91], [2.87, 1.9, 25.85], [0.14, 2.78, 25.78], [1.54, 0.06, 25.39], [4.17, 0.05, 25.38], [2.86, 0.81, 24.91], [1.01, 3.77, 24.58], [4.68, 3.77, 24.58], [0.13, 0.08, 24.37], [2.83, 1.55, 23.52], [1.91, 3.1, 23.3], [3.72, 3.11, 23.3], [0.09, 0.76, 22.91], [1.39, 1.54, 22.5], [4.25, 1.57, 22.49], [2.77, 4.08, 22.05], [0.19, 15.42, 21.88], [2.84, 0.59, 22.0], [4.22, 3.1, 21.57], [1.36, 3.06, 21.58], [0.08, 3.84, 21.0], [3.7, 1.52, 20.78], [1.9, 1.52, 20.79], [2.73, 3.07, 20.59], [2.85, 6.0, 31.02], [2.04, 7.38, 30.77], [3.66, 7.38, 30.78], [0.12, 5.16, 30.39], [1.41, 5.9, 30.14], [4.29, 5.9, 30.15], [2.85, 8.47, 29.7], [0.13, 9.12, 29.78], [2.85, 10.16, 29.64], [4.28, 7.45, 29.16], [1.42, 7.45, 29.16], [0.12, 8.16, 28.7], [3.73, 5.92, 28.41], [1.97, 5.92, 28.41], [2.85, 7.49, 28.18], [0.13, 8.96, 27.33], [4.69, 5.27, 27.12], [1.02, 5.28, 27.12], [2.85, 8.23, 26.78], [4.17, 8.98, 26.31], [1.54, 9.0, 26.32], [0.12, 6.26, 25.91], [2.87, 7.13, 25.85], [0.14, 8.01, 25.78], [1.54, 5.29, 25.39], [4.17, 5.28, 25.38], [2.85, 6.05, 24.9], [1.02, 9.0, 24.6], [4.69, 9.0, 24.58], [0.12, 5.31, 24.37], [2.81, 6.77, 23.48], [1.93, 8.36, 23.3], [3.74, 8.32, 23.31], [0.09, 6.03, 22.9], [1.37, 6.86, 22.47], [4.23, 6.78, 22.44], [2.86, 9.37, 22.09], [0.04, 4.96, 21.92], [2.77, 5.86, 21.91], [4.25, 8.36, 21.61], [1.37, 8.45, 21.58], [0.02, 9.15, 21.02], [3.63, 6.92, 20.75], [1.9, 6.97, 20.74], [2.83, 8.48, 20.62]], "largest_force_eV_per_A": 0.092}, "run_times": ["structure search with the learned potential PET-MAD and D3 (199 atoms): 732 s on 16 vCPUs (Intel Xeon).", "r²SCAN+rVV10 relaxation of a slab in our DFT code, 8 runs (64 to 199 atoms): 119 to 2,264 s each on 16 vCPUs (Intel Xeon).", "r²SCAN+rVV10 single point of a slab in our DFT code, 7 runs (64 to 199 atoms): 41 to 798 s each on 16 vCPUs (AMD EPYC, Intel Xeon)."]}